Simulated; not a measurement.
{"formula": "Si5O(PO4)6", "space_group": "R-3", "property": "vacancy", "of": {"defect": "Si vacancy", "charge": 0}, "method": {"name": "r²SCAN supercell, relaxed in a fixed cell", "program": "dft", "known_error": "In 25 pure metals the vacancy's energy was 0.3 eV from the measured one on average and up to 1.1 eV off, and five vacancies other than O's in compounds with a gap were 0.2 to 1.1 eV too low; no alloy or metallic compound was checked, and of magnetic compounds only two oxides, whose O vacancies were 0.3 and 0.9 eV too high."}, "notes": ["Only the neutral defect was calculated, though in a crystal with a gap a charged one may cost less.", "An element's sites are numbered in the order in which the structure lists them.", "The remaining notes are on the crystal's structure and ground state.", "The gap in r²SCAN is typically 20 to 30% too narrow, by our tests."], "values": {"formation_energy_with_its_atom_put_in_its_element_eV": null, "element_as": null, "change_of_net_moment_muB": null}, "structure": {"cell": {"a": 7.868, "c": 24.196}, "sites": [["Si", "3a", 0, 0, 0], ["Si", "6c", 0, 0, 0.1799], ["Si", "6c", 0, 0, 0.4342], ["P", "18f", 0.0191, 0.2856, 0.9075], ["O", "3b", 0, 0, 0.5], ["O", "18f", 0.0206, 0.8188, 0.4101], ["O", "18f", 0.0647, 0.2092, 0.9593], ["O", "18f", 0.0804, 0.8742, 0.7783], ["O", "18f", 0.0828, 0.87, 0.1374]], "relaxed_in": "r²SCAN", "starting_structure": "a calculated one from the Materials Project"}, "ground_state": {"method": "r²SCAN", "program": "dft", "energy_above_hull_meV_per_atom": 0, "magnetic_order": "none"}, "notes_on_the_results": {"notes": ["Its energy isn't settled. Of the 60 atoms over 5.1 Å away, it moves 1 by more than the 0.5 Å that is allowed. The largest such move is O's 0.61 Å, so the supercell may be too small for it, or the crystal unstable. In a supercell of 108 atoms that repeats every 9.3 Å, the calculation gave 15.02 eV for the vacancy on Si3, against Si (space group Fd-3m). A lone vacancy's energy in this crystal may be very different, so nothing here counts as a value. A learned potential (PET-OMat) gave DFT its first guess. Five further starting structures for DFT, on one of the sites, had a new bond or two between the vacancy's anions, or one anion moved into the empty site. One of the second kind gave the lowest form. Such a starting structure might lower another site too."]}, "run_times": {"this_property": ["The learned potential PET-OMat, relaxations of a supercell with a vacancy (107 atoms, 3 defect positions): 3.2 min on 16 vCPUs (Intel Xeon).", "r²SCAN relaxation in a fixed cell, 13 runs (6 k-points): from 29 s (108 atoms, 7 steps) to 3.4 min (107 atoms, 19 steps) on 16 vCPUs, summing to 25 min.", "r²SCAN single point, 25 runs (107 atoms): from 23 s to 1.7 min (both of those: 6 k-points, spin-polarised) on 16 vCPUs, summing to 23 min.", "r²SCAN single point, 2 runs (36 atoms): 40 s (18 k-points) and 50 s (36 k-points) on 4 vCPUs (Intel Xeon).", "Together these used 14 vCPU-hours.", "Its runs, timed or not, include those on the perfect crystal, but not any shared ones behind its element's energy."]}}